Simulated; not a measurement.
{"formula": "SrCl2", "space_group": "Fm-3m", "property": "the elastic constants, and the bulk, shear and Young's moduli", "method": {"name": "small strains, starting from the crystal as relaxed in LAK", "program": "VASP 6.6.1", "run_in": "LAK", "as_run": ["VASP strained the relaxed crystal, in LAK."], "in_general": "The cell is strained slightly along each independent direction, its atoms are relaxed, and the elastic constants are read from the stresses, in the ground state's own method and magnetic order. The moduli are Hill's means for a dense polycrystal at 0 K. They say how a perfect crystal gives at first, and nothing of when it yields or breaks. Our DFT code, VASP or ABINIT gives the forces and stresses, and our own scripts fit the constants to them. Outside our DFT code they also relax the atoms, and they correct VASP's stress for its cutoff."}, "notes": ["VASP strained the relaxed crystal, in LAK."], "values": {"bulk_modulus_in_GPa": 42, "shear_modulus_in_GPa": 16, "Young's_modulus_in_GPa": 43}, "structure": {"cell": {"a": 7.011}, "sites": [["Sr", "4a", 0, 0, 0], ["Cl", "8c", 0.25, 0.25, 0.25]], "relaxed_in": "LAK", "starting_structure": "a measured one from the Crystallography Open Database"}, "notes_on_the_results": {"notes": ["Elastic constants in GPa (atoms relaxed under strains of about 1%): C₁₁ = 79.6, C₁₂ = 23.4, C₄₄ = 11.1.", "A polycrystal, by Hill's mean: bulk modulus 42.1 GPa, shear modulus 16.3 GPa, Young's modulus 43.3 GPa, Poisson's ratio 0.33."]}, "run_times": {"this_calculation": ["The learned potential PET-OMat, finite-difference Hessian to precondition DFT's relaxation, 2 runs (3 atoms): 8 to 11 s each on 4 vCPUs (AMD EPYC).", "VASP, LAK relaxation in a fixed cell for the elastic constants, 2 runs (3 atoms, 6×6×6 k-mesh, 3 steps): 99 s to 1.9 min each on 4 vCPUs (AMD EPYC).", "Together these used 16 vCPU-minutes."]}}